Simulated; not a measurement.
{"film": "amorphous In–Ga–Zn oxide (In:Ga:Zn = 1:3:2)", "defect": "two H in an oxygen vacancy", "method": "Plane-wave PAW DFT in VASP 6.6.1, with the potentials In_d, Ga_d_GW, Zn, O and H, at 450 eV, in a periodic amorphous cell of about 72 metal atoms, made self-consistent at the one k-point (¼, ¼, ¼). Each run begins with a rough one in PBEsol, which in a charged cell gives a BRMIX warning, as it starts from neutral atoms. Every run is a single point at a structure that r²SCAN relaxed in our DFT code, in a cell that a learned potential had quenched. A defect's structure is a minimum from a search about one site. It needn't be the lowest there, nor its charge the stable one. The cell has one defect for about 100 O, and a uniform background cancels any charge. Its O are matched to the perfect film's by the least movement, which also names any vacant site, and a distance from the defect is from the nearest of that site and its H. r²SCAN and LAK are meta-GGAs, and HSE06 is a screened hybrid. A shift is a core electron's binding energy, as XPS sees it, less its element's mean in the perfect cell. An initial-state shift has no hole, and is that of the depth of r²SCAN's 1s level, for the metals too. A shift with the hole comes from the cost in total energy of taking an electron from one atom's O 1s, In 3d, Ga 2p or Zn 2p shell and out of the cell, while the valence electrons relax, without spin, and the atoms and the other core electrons are held. That cost less the 1s level's depth is set against its mean over eight O, or two atoms of that metal, drawn at random from the perfect cell, and the difference is added to the initial-state shift. A defect's cell is aligned with the perfect one on the levels of the half of the atoms that lie furthest from the defect. The atoms described are any hydroxyl's O, the nearest metal to any H on metal and, where electrons are trapped, the nearby metal or pair of metals whose spheres gain most s electrons in r²SCAN. Beside an H, those must also match the metals that hold the electrons in our DFT code. If that leaves no O or no metal, the most changed one is added, which is that within 4 Å whose 1s level the defect moves most, up or down. In, Ga and Zn count as bonded to O within 2.65, 2.35 and 2.5 Å, and to H within 2.45, 2.2 and 2.25, and H to O within 1.3.", "film's_making": "The film is modelled by 8 cubic, periodic and stoichiometric cells of 168 atoms, with no surface and no hydrogen of their own. A learned potential cooled each from a melt, at 10 K/ps from 1,900 to 700 K, at no pressure. r²SCAN relaxed the cells to zero pressure, though a cube keeps a shear stress of about 1 GPa, and aged them: it put a vacancy (neutral, and +2) or a proton at each O, or a hydride beside each metal atom, relaxed, undid that and relaxed again, and kept any form that was over 0.04 eV lower with no O–O or metal–metal bond. A wider search can still find lower ones. A sputtered or ALD film isn't made so, and its structure may differ.", "known_errors": "An initial-state shift can have the wrong sign beside a defect: in our first 450 or so defects, r²SCAN's hole added 0.4 to 1.0 eV at a hydroxyl, and took 0.3 to 1.0 eV from a metal with trapped electrons, 0.2 ± 0.1 from a hydride's metal and 0.1 ± 0.2 from an O beside a vacancy. Beside a charged defect that was alone, with no free carriers, the shifts would be roughly 0.2 eV higher for each positive charge and lower for each negative one, which can be 100% of them, and that isn't added. The few drawn atoms leave the zero of the shifts with a hole unsure by about 0.04 eV, or 8% of a shift of 0.5 eV. In five defects' cells, a cutoff of 600 eV or four k-points moved r²SCAN's shifts by at most 0.01 eV, or 2% of their mean size. Between gases, such shifts were within about 5% of those of PySCF with all electrons, though each metal had only two or three gases. No larger cell was tried, and no second code has repeated a film.", "lab_check": "Against hydroxyls' measured O 1s shifts in eight crystalline hydroxides and oxyhydroxides, r²SCAN's were 14% (0.16 eV) off on average, mostly too small, which passes our bar of 25%. LAK's and HSE06's were 12% off. In amorphous InGaZnO₄, ZnGa₂O₄ and ZnAl₂O₄, seven separations of O 1s from a metal's line, less the same in that metal's own oxide, were 92% (0.23 eV) off in r²SCAN, which misses that bar, though the sources themselves scatter by 0.1 to 0.3 eV. The shifts of metal–metal bonds in GaSe and InSe had the right sign and were 33% too small, but are too few for a test. No shift at a vacancy or a hydride was checked.", "series": "XPS shifts: pairs of H in oxygen vacancies in amorphous In–Ga–Zn oxide (In:Ga:Zn = 1:3:2)", "cell": {"name": "cell 5, site 78", "atoms_with_no_defect": "In12 Ga36 Zn24 O96", "side_Å": 12.89, "film's_density_g/cm³": 5.48}, "charge": "+2", "hydrogen_is": "one H on metal and a hydroxyl", "metals_about_the_vacant_site_in_the_perfect_film": "InGaZn2", "atoms_within_4_Å_of_the_defect_or_described_below,_by_their_numbers_in_this_cell,_xyz_in_Å": "the vacant site: 0.65 0.07 -0.38; H 167: 0.00 0.00 0.00; H 168: 0.14 2.01 -4.32; O 135: 0.84 2.17 -3.67; Ga 28: 0.08 1.54 0.23; Zn 61: -0.58 -1.29 -1.31; Zn 69: 1.95 -1.45 0.77; O 96: 1.38 2.24 -0.95; O 76: -1.02 3.17 -6.03; Ga 31: 2.46 2.61 -4.65; Ga 23: 0.03 3.22 -2.17; O 166: 0.64 -2.41 -0.37; O 103: -1.02 4.16 -3.40; O 145: 2.99 0.25 0.82; O 136: -2.38 -0.90 -0.90; O 105: 1.58 3.73 -5.91; Ga 38: -0.06 4.68 -5.03; O 127: -1.33 0.06 -5.66; In 2: 3.22 0.94 -1.14; O 88: 0.68 1.96 1.95; O 148: -2.17 0.10 1.87; O 157: -1.19 2.55 -0.76; Zn 52: -0.91 -1.34 2.45; In 6: -2.64 1.60 -5.21; O 155: 3.03 -1.04 -1.74; O 147: 1.07 -1.00 2.60; Zn 66: 0.35 2.72 5.60; O 144: 0.19 -1.44 -3.07; O 106: -2.75 0.96 -3.15; Ga 16: -3.39 -0.30 0.57; Ga 35: 1.96 -1.87 -2.97; Ga 40: 1.30 0.75 3.23; O 107: 3.51 1.42 -3.24; O 90: 3.55 1.49 -5.86; Zn 48: -0.72 -3.74 0.15; O 72: -1.21 -3.10 1.86; Ga 34: -0.48 -0.36 5.65; O 117: 0.59 0.90 4.93; O 79: 3.46 3.95 -3.88; O 95: 0.91 4.83 -1.70; O 82: 3.20 -2.95 0.09", "atoms": [{"line": "O 1s of atom 135", "is": "a hydroxyl's O", "neighbours_(and_how_many_O_each_metal_has)": "Ga at 1.94 Å (5 O), Ga at 2.00 Å (5 O); H at 0.971 Å", "from_the_defect_Å": 0.97, "in_the_perfect_film": "Ga at 1.86 Å (5 O), Ga at 1.86 Å (5 O), Ga at 2.05 Å (6 O)", "moved_from_there_Å": 0.76, "initial-state_shift_in_r²SCAN_eV": 1.34, "of_which_the_change_from_the_perfect_film_eV": 1.67, "shift_with_the_hole_eV": {"r²SCAN": 2.11, "LAK": 2.26, "HSE06": 2.18}}, {"line": "Ga 2p of atom 28", "is": "the nearest metal to an H on metal", "neighbours": "O at 1.87, 1.89 and 1.90 Å; H at 1.56 Å; nearest metal Ga at 2.93 Å", "from_the_defect_Å": 1.56, "in_the_perfect_film": "O at 1.79, 1.86, 1.87 and 1.91 Å; nearest metal Ga at 2.97 Å", "moved_from_there_Å": 0.1, "initial-state_shift_in_r²SCAN_eV": 0.93, "of_which_the_change_from_the_perfect_film_eV": 0.35, "shift_with_the_hole_eV": {"r²SCAN": 0.74, "LAK": 0.77, "HSE06": 0.79}}], "other_atoms_within_4_Å": {"columns": "the atom (and its neighbours), its distance from the defect in Å, its initial-state shift in r²SCAN, and the change in that from the perfect film, in eV", "rows": ["Zn 61 (3 O and 1 H, was 4 O) 1.93 0.83 1.06", "Zn 69 (4 O, was 5 O) 2.31 0.50 0.59", "O 96 (In2Ga2) 2.36 0.68 0.28", "O 76 (InGaZn2) 2.37 -0.13 0.11", "Ga 31 (5 O) 2.42 0.62 0.45", "Ga 23 (5 O) 2.47 0.71 0.52", "O 166 (Zn4) 2.48 -0.06 0.60", "O 103 (Ga2Zn) 2.61 0.12 0.35", "O 145 (InGaZn) 2.63 0.00 0.44", "O 136 (Ga2Zn) 2.70 0.32 0.08", "O 105 (InGa2Zn) 2.75 0.17 0.45", "Ga 38 (5 O, was 6 O) 2.77 0.32 0.28", "O 127 (In2Ga) 2.79 0.21 0.15", "In 2 (6 O) 2.82 0.17 0.02", "O 88 (Ga3) 2.85 1.02 -0.01", "O 148 (Ga2Zn) 2.87 0.11 -0.11", "O 157 (Ga2Zn2) 2.92 0.98 0.04", "Zn 52 (4 O) 2.94 -0.03 -0.03", "In 6 (5 O) 2.95 0.29 0.06", "O 155 (InGa2) 2.96 0.23 0.15", "O 147 (GaZn3) 2.98 0.65 0.07", "Zn 66 (4 O) 3.07 0.04 0.10", "O 144 (InGaZn) 3.11 0.26 0.25", "O 106 (InGaZn) 3.29 0.28 0.03", "Ga 16 (4 O) 3.45 -0.04 -0.03", "Ga 35 (4 O) 3.49 0.33 0.06", "Ga 40 (4 O) 3.56 0.32 -0.04", "O 107 (In2Ga2) 3.59 0.42 -0.05", "O 90 (Ga3Zn) 3.77 0.91 0.17", "Zn 48 (4 O) 3.81 0.02 0.26", "O 72 (GaZn2) 3.82 -0.64 -0.05", "Ga 34 (4 O) 3.82 0.00 0.00", "O 117 (Ga2Zn) 3.84 0.37 0.01", "O 79 (InGa2) 3.87 0.17 0.24", "O 95 (InGa2) 3.92 0.33 0.49", "O 82 (Ga2Zn2) 3.98 0.20 0.28"]}, "initial-state_shifts_in_r²SCAN_of_the_cell's_94_O_other_than_a_hydroxyl's": {"mean_change_from_the_perfect_film_of_the_22_within_4_Å_eV": 0.18, "greatest_eV": {"here": 1.02, "at_the_same_sites_in_the_perfect_film": 1.03}, "number_over_+0.8_eV": {"here": 4, "at_the_same_sites_in_the_perfect_film": 2}}, "rough_addition_to_the_shifts_beside_the_defect_if_it_were_alone,_with_no_background_or_free_carriers,_as_a_point_charge_in_the_film's_calculated_static_permittivity_eV": 0.47, "mean_seconds_for_one_hole_on_16_vCPUs,_with_the_last_two_starting_from_r²SCAN's_orbitals": {"the start in PBEsol": 238, "r²SCAN": 432, "LAK": 426, "HSE06": 2458}, "run_times": ["r²SCAN ground state, with core levels and field gradients, in VASP, 2 runs (168 to 169 atoms): 504 to 653 s each on 16 vCPUs (AMD EPYC, Intel Xeon).", "single points with a core hole in r²SCAN, then LAK, then HSE06, in VASP, 2 runs (169 atoms): 2,970 to 4,142 s each on 16 vCPUs (Intel Xeon).", "LAK ground state, with core levels and field gradients, in VASP (169 atoms): 740 s on 16 vCPUs (AMD EPYC).", "HSE06 ground state, with core levels and field gradients, in VASP (169 atoms): 3,724 s on 16 vCPUs (AMD EPYC)."]}